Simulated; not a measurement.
{"formula": "La2Ni4Ga3Ge", "space_group": "P-4m2", "property": "optical response and colour of a metal", "method": {"name": "r²SCAN", "program": "dft", "known_error": "In our tests on 21 metals, its reflectance near 633 nm missed the measured one by 4 percentage points in the median, but by 19 to 28 in copper, TiN and AuAl₂, and in an earlier test by 38 in VN."}, "notes": ["The spectrum is that of independent particles, without local fields or spin–orbit coupling. The free electrons' damping isn't calculated, but taken as 0.1 eV. The transitions between bands are smeared by 0.1 eV, and their lifetimes, which would smooth peaks and dips, are left out.", "A reflectance is a flat surface's at normal incidence, and the colour is that of its mirror reflection in daylight. They and ε are means over polarisations. The film is free-standing and has that mean ε, and the sunlight is AM1.5G. The sphere is far smaller than the wavelength, and a value for a range is a mean over photon energy.", "r²SCAN misplaces the f levels of La, so the transitions from or to them are unreliable.", "The lowest plasmon is taken as the first energy at which ε₁ rises through zero with an ε₂ under 2, or under 5 if that zero is sharp. The strongest peak of energy loss can lie far higher. Over 8 eV ε₁ often grazes zero, so the plasmon can be many eV wide, and another zero could have counted. Its energy hasn't been tested against measurement."], "values": {"unscreened_plasma_energy_of_free_electrons_eV": 3.91, "least_unscreened_plasma_energy_over_polarisations_eV": 2.73, "polarisation_of_plasmon_and_onset": "across c", "lowest_plasmon_eV": 13.51, "interband_onset_eV": null, "reflectance_percent": {"450 nm": 45, "550 nm": 55, "633 nm": 59, "650 nm": 59}, "permittivity_at_633_nm": {"ε1": -6.2, "ε2": 16}, "interband_ε2": {"0.5 eV": 97, "0.75 eV": 59, "1 eV": 36, "1.25 eV": 22, "1.5 eV": 19, "2 eV": 15, "3 eV": 9.9, "5 eV": 8.1}, "plasmonic_quality_−ε1/ε2_at_633_nm": 0.38, "colour_CIELAB": {"L*": 79, "a*": 0, "b*": 9, "C*": 9}, "sunlight_absorbed_by_an_opaque_piece_percent": 39, "daylight_through_a_10_nm_film_percent": 32, "width_of_hyperbolic_range_eV": 0.0, "absorption_of_a_small_sphere_in_water_um2_per_um3": {"400 to 700 nm": 22, "700 to 1350 nm": 5.8}, "mean_interband_ε2_from_800_to_2500_nm": 42}, "structure": {"cell": {"a": 4.237, "c": 9.625}, "sites": [["La", "2g", 0, 0.5, 0.2482], ["Ni", "1a", 0, 0, 0], ["Ni", "1b", 0.5, 0.5, 0], ["Ni", "2g", 0, 0.5, 0.6256], ["Ga", "1c", 0.5, 0.5, 0.5], ["Ga", "2g", 0, 0.5, 0.8808], ["Ge", "1d", 0, 0, 0.5]], "relaxed_in": "r²SCAN", "starting_structure": "a calculated one from the Alexandria database"}, "ground_state": {"method": "r²SCAN", "program": "dft", "energy_above_hull_meV_per_atom": 24, "magnetic_order": "none"}, "notes_on_the_results": {"notes": ["The free electrons' plasma energy is 3.91 eV (4.4 across c and 2.7 along c). The plasmon is given for light polarised across c, where the crystal conducts best. That polarisation's ε₁ first rises through zero at 3.38 eV, but with an ε₂ of 7.3 that is too damped to count as a plasmon. The lowest zero that is sharp, or has little loss, is the plasmon at 13.51 eV.", "Up to 8 eV, the mean ε₂ of the transitions between bands has a local peak of 7.2 at 7.0 eV. For light polarised across c, the ε₂ of the transitions between bands is already over 1 at 0.3 eV, the lowest energy that is looked at, so no onset is given. A clear window, in which it stays under 1 just above the plasmon, is looked for only where the plasmon lies under 5 eV.", "At 633 nm, depending on the polarisation, it reflects 61% across c and 54% along c, a contrast of 8 points by the unrounded values.", "The absorption of a small sphere of it in water has no strong, clear peak between 0.5 and 5 eV, but rises to 65 μm² per μm³ by 5 eV. The sphere's plasmon needs ε₁ near −3.5 and a small ε₂.", "From 2.38 eV to 3.38 eV, ε₁ is negative for one polarisation and positive for another, and that is the widest of several such stretches. But to count as hyperbolic it has to be larger in size than ε₂ in both, and no such range is 0.05 eV wide. Within that stretch it comes nearest at 2.68 eV, where ε is −2.9 + 9.6i across c and 2.2 + 11i along c."]}, "run_times": {"this_property": ["r²SCAN single point with independent-particle optics (10 atoms, 384 k-points, 192-point k-mesh for the optics, 174 bands, k·p interpolation between the k-points): 3.0 min on 4 vCPUs (AMD EPYC)."]}}